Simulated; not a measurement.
{"formula": "Sc2O2IBr", "space_group": "C2/m", "property": "band gap", "method": {"name": "HSE06, without phonons or spin–orbit coupling, but for the values that name the coupling", "program": "dft", "known_error": "In our tests on 150 semiconductors to which it gave 1 to 4 eV, HSE06 missed the measured gap by 0.3 eV on average, and was up to about 1 eV too narrow in ionic ones."}, "notes": ["HSE06's band edges were sought on its k-mesh, at points where the ground state's bands lie at or near their edges, and where its own levels pointed to a narrower gap. So a place that symmetry doesn't fix is usually taken from those bands, and is only rough.", "The change that spin–orbit coupling makes to the gap is from HSE06 made self-consistent with it.", "In our tests on 16 gaps under 4 eV, HSE06 with the coupling was 0.2 eV narrower than measured on average, and it can be 1 eV narrower in an ionic crystal.", "Coordinates of k are in the reciprocal axes of the conventional cell."], "structure": {"cell": {"a": 18.515, "b": 3.82, "c": 7.094, "beta": 93.04}, "sites": [["Sc", "4i", 0.196, 0, 0.1166], ["Sc", "4i", 0.1985, 0, 0.6189], ["O", "4i", 0.2555, 0, 0.3715], ["O", "4i", 0.2575, 0, 0.8807], ["I", "4i", 0.4058, 0, 0.6459], ["Br", "4i", 0.0883, 0, 0.8486]], "relaxed_in": "r²SCAN+rVV10", "starting_structure": "a calculated one, made by putting other elements into a structure from the Materials Project or the Crystallography Open Database and relaxing it with the learned potential PET-OMat"}, "values": {"band_gap_eV": 3.74, "gap_type": "indirect", "valence_top_at": "near k = (0.81, 0, −0.14)", "conduction_bottom_at": "near k = (0, 0.5, 0.5)", "least_direct_gap_eV": 4.02, "least_direct_gap_at": "Γ", "band_gap_with_spin_orbit_eV": 3.58, "least_direct_gap_with_spin_orbit_eV": 3.86}, "ground_state": {"method": "r²SCAN+rVV10", "program": "dft", "energy_above_hull_meV_per_atom": 0, "band_gap_eV": 2.93, "band_gap_with_spin_orbit_eV": 2.79, "magnetic_order": "none"}, "run_times": {"this_property": ["HSE06 single point with band energies, 2 runs (12 atoms): 18 s (25 k-points, bands at 3 k-points) and 22 s (48 k-points, bands at 4 k-points) on 16 vCPUs (AMD EPYC).", "HSE06+SOC single point with band energies (12 atoms, 25 k-points, bands at 3 k-points): 1.8 min on 16 vCPUs (AMD EPYC).", "Together these used 39 vCPU-minutes."]}}